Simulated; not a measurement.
{"material": "amorphous In₇₉Sn₁₃Ga₈ oxide", "family": "amorphous oxide semiconductors", "design": {"base": "In", "second": "Sn", "second_percent": 13, "third": "Ga", "third_percent": 8, "fourth": null, "fourth_percent": 0}, "nominal_atomic_percent": {"Ga": 3.12, "In": 30.8, "O": 61.01, "Sn": 5.07}, "method": "One cell of this glass, which learned potentials quenched from the melt and DFT then relaxed. One cell's values scatter about the glass's. Springs kept the hot anions from pairing. So fast a quench leaves more disorder than a real glass has, and the composition may really crystallise or unmix. VASP then calculated the cells in r²SCAN+rVV10 at one k-point, without spin. A cell counts as relaxed if no force is over 0.15 eV/Å. A learned potential proposes how the ions follow a strain or a field, and directions in which it slides are pinned. That can leave one cell's modulus a fifth too high. The moduli are Voigt's averages, an upper bound. Neighbours are counted within 1.32 times the cation's usual distance to its three nearest anions, and their means are over the cations. The mean bond length averages each kind of bond's median. The formation energy is from the elements' crystals and molecules, whose runs had their own cutoff and k-meshes, with no correction. The electrons' responses are plain r²SCAN's. The spectrum is of independent electrons on a finer mesh, with the empty bands raised by HSE06's shift. Tauc's line is fitted where α is 30,000 to 200,000 per cm, and no gap is given where it ends well below the cells' lowest transitions. The index is at 633 nm, from ε∞ in a finite field, with that spectrum's dispersion.", "check_against_measurements": {"summary": "Against measurements on dense films and bulk glasses of oxides and oxynitrides, this method's mean error, and its root-mean-square error in a change, were: density 1% low and 5% (45 cases); Young's modulus 18% low and 21% (29 cases); index 1% high and 3% (34 cases); dielectric constant κ 3% low and 37% (76 cases); Tauc gap 13% low and 23% (31 cases, and 1 with no value). Over amorphous materials of all sorts, they were 1% high and 2% for 50 bond lengths, and 1% high and 13% for 53 coordination numbers. No formation energy or thermal conductivity was compared.", "properties": {"density": {"bar": "met", "least_change_taken_as_resolved": "12%"}, "Young's modulus": {"bar": "missed, with an error in a change of 21% (23% among films), against a bar of 11% and 64% for predicting no change", "least_change_taken_as_resolved": "26%"}, "refractive index": {"bar": "missed, with an error in a change of 4.1% among films, against a bar of 3.5% and 19% for predicting no change", "least_change_taken_as_resolved": "7%"}, "dielectric constant κ": {"bar": "missed, with an error in a change of 37% (45% among films), against a bar of 15% and 90% for predicting no change", "least_change_taken_as_resolved": "57%"}, "mean bond length": {"bar": "missed, with an error in a change of 2.7% among films, against a bar of 2% and 22% for predicting no change", "least_change_taken_as_resolved": "4%"}, "mean coordination number": {"bar": "missed, with an error in a change of 13% (15% among films), against a bar of 10% and 69% for predicting no change", "least_change_taken_as_resolved": "17%"}}}, "atoms_in_the_cell": {"Ga": 3, "In": 31, "O": 61, "Sn": 5}, "density_g_per_cm3": 6.896, "youngs_modulus_gpa": 123.83, "mean_coordination": 5.667, "mean_bond_length_angstrom": 2.144, "formation_energy_ev_per_atom": -1.807, "bulk_modulus_gpa": 124.368, "shear_modulus_gpa": 46.411, "failures": [], "structure_from_the_learned_potential": {"cubic_cell_side_angstrom": 10.89, "positions_angstrom": {"Ga": [[7.551, 4.645, 3.112], [8.647, 7.635, 7.539], [0.099, 7.902, 0.39]], "In": [[5.479, 7.535, 2.234], [3.793, 3.082, 6.22], [4.901, 0.282, 1.947], [9.593, 6.852, 3.553], [1.609, 5.461, 5.71], [7.732, 6.124, 0.272], [6.78, 2.147, 4.936], [6.791, 9.239, 4.646], [3.231, 6.361, 0.401], [6.953, 4.12, 8.324], [5.789, 8.332, 9.291], [5.406, 3.969, 0.156], [5.41, 0.925, 9.933], [4.065, 0.074, 7.028], [4.062, 7.932, 5.71], [3.983, 4.929, 3.36], [1.784, 8.022, 3.367], [6.451, 5.843, 5.785], [2.587, 2.379, 1.685], [3.93, 5.867, 8.217], [0.505, 4.925, 1.139], [9.852, 9.719, 9.35], [1.065, 8.518, 6.74], [9.69, 10.411, 4.403], [7.562, 10.495, 7.345], [1.932, 0.243, 4.341], [10.812, 0.341, 1.369], [7.829, 9.55, 1.517], [0.433, 1.216, 6.829], [2.274, 3.015, 9.208], [10.651, 5.624, 9.164]], "O": [[7.881, 8.738, 8.862], [9.394, 1.702, 0.295], [2.481, 4.166, 7.455], [0.528, 2.432, 2.071], [6.323, 5.527, 9.817], [8.966, 0.402, 2.506], [0.919, 9.286, 10.262], [8.043, 5.917, 7.327], [3.052, 6.511, 4.372], [10.877, 1.386, 4.653], [9.966, 4.8, 2.552], [2.454, 1.248, 6.136], [5.745, 10.378, 8.398], [5.285, 1.706, 6.339], [5.217, 4.593, 7.05], [0.626, 10.037, 3.057], [9.629, 6.669, 10.66], [0.788, 1.291, 8.944], [10.778, 10.188, 6.229], [7.272, 3.83, 1.341], [0.016, 4.194, 5.104], [5.999, 9.53, 2.697], [4.461, 2.187, 0.773], [0.299, 7.21, 2.086], [5.759, 7.313, 4.397], [7.808, 0.288, 5.351], [2.525, 6.968, 6.973], [8.908, 4.179, 9.286], [9.672, 9.423, 0.555], [2.411, 9.197, 5.063], [9.04, 0.549, 8.532], [0.35, 7.25, 4.89], [6.268, 1.545, 2.998], [2.793, 3.831, 4.608], [6.386, 2.67, 9.642], [10.372, 8.046, 8.15], [5.063, 9.773, 5.663], [6.814, 0.383, 0.623], [3.361, 7.849, 1.917], [8.418, 2.919, 3.557], [5.956, 4.358, 4.158], [4.209, 10.286, 10.866], [2.535, 9.793, 7.974], [4.006, 7.394, 9.679], [10.251, 2.878, 7.409], [6.65, 8.049, 0.437], [3.525, 1.325, 8.913], [4.944, 5.574, 1.576], [8.114, 8.729, 6.199], [5.415, 7.266, 7.27], [10.81, 5.656, 7.173], [8.629, 8.785, 3.463], [3.313, 1.005, 3.071], [1.757, 0.82, 0.474], [8.408, 5.504, 4.752], [2.466, 4.531, 1.749], [0.509, 3.786, 10.15], [7.669, 6.366, 2.344], [7.701, 3.385, 6.445], [1.229, 6.415, 10.609], [3.594, 4.55, 9.966]], "Sn": [[2.44, 10.579, 9.842], [9.381, 4.486, 6.397], [7.791, 1.874, 1.671], [9.877, 2.392, 9.369], [10.42, 3.067, 3.61]]}}, "structure_relaxed_by_dft": {"cubic_cell_side_angstrom": 10.873, "positions_angstrom": {"Ga": [[7.542, 4.641, 3.105], [8.633, 7.623, 7.538], [0.098, 7.893, 0.387]], "In": [[5.478, 7.517, 2.222], [3.793, 3.076, 6.216], [4.895, 0.273, 1.931], [9.576, 6.846, 3.547], [1.61, 5.448, 5.715], [7.72, 6.087, 0.268], [6.764, 2.14, 4.92], [6.786, 9.219, 4.631], [3.221, 6.34, 0.406], [6.948, 4.11, 8.307], [5.771, 8.333, 9.289], [5.396, 3.957, 0.148], [5.402, 0.921, 9.91], [4.057, 0.07, 7.018], [4.057, 7.923, 5.715], [3.983, 4.925, 3.36], [1.78, 8.017, 3.368], [6.445, 5.842, 5.78], [2.589, 2.382, 1.684], [3.935, 5.862, 8.217], [0.494, 4.911, 1.135], [9.838, 9.721, 9.326], [1.059, 8.503, 6.735], [9.678, 10.388, 4.399], [7.539, 10.486, 7.325], [1.934, 0.25, 4.334], [10.801, 0.339, 1.358], [7.819, 9.525, 1.502], [0.434, 1.216, 6.823], [2.263, 3.014, 9.188], [10.637, 5.632, 9.142]], "O": [[7.866, 8.746, 8.85], [9.384, 1.709, 0.3], [2.468, 4.162, 7.438], [0.534, 2.422, 2.075], [6.297, 5.515, 9.789], [8.954, 0.402, 2.505], [0.922, 9.277, 10.241], [8.032, 5.898, 7.329], [3.047, 6.497, 4.371], [10.859, 1.381, 4.655], [9.929, 4.787, 2.543], [2.455, 1.255, 6.13], [5.726, 10.358, 8.38], [5.288, 1.697, 6.336], [5.207, 4.581, 7.039], [0.631, 10.018, 3.051], [9.603, 6.67, 10.635], [0.774, 1.271, 8.935], [10.736, 10.166, 6.247], [7.269, 3.825, 1.325], [0.021, 4.192, 5.083], [5.987, 9.513, 2.69], [4.454, 2.183, 0.766], [0.297, 7.192, 2.088], [5.745, 7.298, 4.388], [7.797, 0.285, 5.332], [2.522, 6.96, 6.979], [8.889, 4.187, 9.29], [9.662, 9.415, 0.547], [2.415, 9.194, 5.063], [9.001, 0.57, 8.529], [0.352, 7.247, 4.887], [6.245, 1.544, 2.981], [2.791, 3.808, 4.593], [6.386, 2.658, 9.621], [10.364, 8.023, 8.157], [5.07, 9.754, 5.663], [6.812, 0.375, 0.607], [3.353, 7.83, 1.92], [8.396, 2.905, 3.556], [5.945, 4.345, 4.157], [4.206, 10.253, 10.834], [2.523, 9.776, 7.954], [3.991, 7.389, 9.678], [10.236, 2.883, 7.397], [6.641, 8.027, 0.425], [3.518, 1.331, 8.892], [4.941, 5.552, 1.574], [8.107, 8.709, 6.183], [5.416, 7.258, 7.27], [10.796, 5.657, 7.151], [8.617, 8.77, 3.451], [3.311, 0.994, 3.057], [1.761, 0.832, 0.468], [8.397, 5.507, 4.753], [2.455, 4.53, 1.759], [0.505, 3.777, 10.131], [7.649, 6.371, 2.34], [7.693, 3.372, 6.429], [1.227, 6.402, 10.584], [3.583, 4.531, 9.952]], "Sn": [[2.434, 10.565, 9.821], [9.37, 4.481, 6.381], [7.778, 1.865, 1.661], [9.853, 2.395, 9.358], [10.394, 3.054, 3.604]]}}, "run_times": ["melt and quench on the learned potential PET-MAD-S 1.6 (with VASP's single points, to correct its pressure), 6 runs (100 atoms): 2,680 to 4,734 s each on 16 vCPUs (AMD EPYC, Intel Xeon).", "r²SCAN+rVV10 relaxation in VASP, 6 runs (100 atoms): 1,035 to 5,210 s each on 16 vCPUs (AMD EPYC, Intel Xeon).", "r²SCAN response to a field in VASP, 4 runs (100 atoms): 1,858 to 4,250 s each on 16 vCPUs (AMD EPYC, Intel Xeon).", "r²SCAN+rVV10 force constants in VASP, 4 runs (100 atoms): 1,389 to 1,926 s each on 16 vCPUs (AMD EPYC, Intel Xeon).", "r²SCAN+rVV10 elastic constants in VASP, 6 runs (100 atoms): 2,252 to 3,580 s each on 16 vCPUs (AMD EPYC, Intel Xeon).", "HSE06 levels in VASP, 4 runs (100 atoms): 229 to 437 s each on 16 vCPUs (AMD EPYC, Intel Xeon).", "r²SCAN optical spectrum in VASP, 4 runs (100 atoms): 1,301 to 3,012 s each on 16 vCPUs (AMD EPYC, Intel Xeon)."]}